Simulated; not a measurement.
{"formula": "CsV(PO4)2", "space_group": "C2/m", "property": "effective masses", "method": {"name": "r²SCAN without spin–orbit coupling or phonons, as the bare bands' conductivity masses, averaged over each edge's carriers at 300 K", "program": "The DFT code and BoltzTraP2 26.3.1"}, "notes": ["A carrier's mass is the harmonic mean over directions.", "The distance to the next band is the least at one k-point, among the states within 0.1 eV of the edge.", "Coordinates of k are in the reciprocal axes of the conventional cell.", "The remaining notes are on the crystal's structure and ground state.", "The gap in r²SCAN is typically 20 to 30% too narrow, by our tests."], "caution": "Some of these results are doubtful; see the notes after them.", "values": {"electron_mass_mₑ": 1.8, "electron_masses_by_direction_mₑ": {"along b": 0.69, "at 2° from a": 5.5, "at 2° from the normal to the ab plane": 35}, "electron_density_of_states_mass_mₑ": 3.8, "effective_density_of_conduction_states_at_300_K_per_cm3": 1.9e+20, "conduction_bottom_at": "Γ", "distance_to_the_next_conduction_band_eV": 0.09, "hole_mass_mₑ": 4.0, "hole_masses_by_direction_mₑ": {"along b": 1.5, "normal to the bc plane": 13, "along c": 33}, "hole_density_of_states_mass_mₑ": 5.7, "effective_density_of_valence_states_at_300_K_per_cm3": 3.4e+20, "valence_top_at": "zone-boundary point k = (1, 0, −0.5)", "distance_to_the_next_valence_band_eV": 0.17}, "structure": {"cell": {"a": 8.243, "b": 5.12, "c": 8.819, "beta": 94.97}, "sites": [["Cs", "2a", 0, 0, 0], ["V", "2c", 0, 0, 0.5], ["P", "4i", 0.3663, 0, 0.6807], ["O", "4i", 0.2173, 0, 0.5586], ["O", "4i", 0.3207, 0, 0.8395], ["O", "8j", 0.0299, 0.2572, 0.3537]], "relaxed_in": "r²SCAN", "starting_structure": "a calculated one, made by putting other elements into a structure from the Materials Project or the Crystallography Open Database and relaxing it with the learned potential PET-OMat"}, "ground_state": {"method": "r²SCAN", "program": "dft", "energy_above_hull_meV_per_atom": 43, "magnetic_order": "none"}, "notes_on_the_results": {"notes": ["The gap of these bands, 1.31 eV, is well under HSE06's with spin–orbit coupling, 2.28, so their edges may be other states than the real ones, or have other shapes.", "The remaining notes are on the crystal's structure and ground state.", "The crystal lies 43 meV per atom above another structure of this formula, one built by analogy with a form of CsNbP₂O₈, in space group P2_1/c."], "on_the_method": {"known_error": "We have no test on bands as narrow as its holes', whose masses depend strongly on the functional, and whose real carriers often hop as small polarons."}}, "run_times": {"this_property": ["r²SCAN single point with band energies (12 atoms, 50 k-points, bands at 82 k-points): 46 s on 4 vCPUs (Intel Xeon).", "r²SCAN single point with band energies, 4 runs (12 atoms, 50 k-points): from 10 s (bands at 290 k-points) to 12 s (bands at 320 k-points) on 16 vCPUs (Intel Xeon), summing to 43 s.", "BoltzTraP2, band interpolation and Boltzmann transport (12 atoms, 6 bands, 598 irreducible k-points): 12 s on 4 vCPUs (AMD EPYC).", "Together these used 15 vCPU-minutes."]}}